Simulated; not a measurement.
{"formula": "CoCuP", "space_group": "P4/nmm", "property": "magnetocrystalline anisotropy and orbital moments", "method": {"name": "r²SCAN with spin–orbit coupling, in the projected form, by second variation, summed by tetrahedra", "program": "dft", "known_error": "On 20 ferromagnetic metals in our tests, given their measured structures and orders, it had the measured easy direction for 16 and the anisotropy constant within a factor of two for 10, but another order can reverse its sign. r²SCAN has no unique form for spins that can tilt. On 60 random magnets with small cells, in the DFT code but with smearing, older PAW data and coarser k-meshes, the spin–orbit part in its multicollinear form, which we trust less, differed from the projected form's by a median of 21%, and had the other sign for 6. In the projected form, second variation came within 10% of self-consistent runs for 56 of the 58 of those that had both."}, "notes": ["The anisotropy is for 0 K, and includes the dipolar energy. We haven't tested the orbital moments against measurements.", "The remaining notes are on the crystal's structure and ground state.", "r²SCAN puts the magnetic metals Cr, Fe and Co too low in energy beside many of their compounds, so one that has been made can seem unstable, most of all where that element is among its competing phases."], "caution": "The crystal's structure or ground state is in some doubt; see the notes after the results.", "values": {"anisotropy_constant_MJ_per_m3": -0.22, "anisotropy_energy_meV_per_magnetic_atom": -0.049, "easy_plane_at_right_angles_to": "c", "direction_is_clear_of_the_k_point_error": true, "spin_magnetisation_T": 0.14, "orbital_moments_μB": {"spins along c": {"Co": -0.011}, "spins along a": {"Co": 0.002}}}, "structure": {"origin_choice": 2, "cell": {"a": 3.599, "c": 5.463}, "sites": [["Co", "2a", 0.75, 0.25, 0], ["Cu", "2c", 0.25, 0.25, 0.3481], ["P", "2c", 0.25, 0.25, 0.7608]], "relaxed_in": "r²SCAN", "starting_structure": "a guess, made by putting other elements into a known structure and scaling its cell"}, "ground_state": {"method": "r²SCAN", "program": "dft", "energy_above_hull_meV_per_atom": 76, "magnetic_order": "ferromagnetic"}, "notes_on_the_results": {"notes": ["Spin–orbit coupling is added to the collinear state by second variation. In r²SCAN the spin moments within atomic spheres are Co 0.43 μB.", "The spins lie in the plane at right angles to c. Along c they cost 0.049 meV per magnetic atom more, so K = −0.222 MJ/m³, to within about 0.070 from the k-points and how they are summed.", "In meV per magnetic atom, the energy along a less that along c is made of −0.0394 from spin–orbit coupling in second variation with smearing, −0.0079 from removing the smearing and −0.0017 from the dipolar fields between the atoms (without a sample's shape). Half the change in each element's spin–orbit energy is Co −0.0544, Cu +0.0145, P +0.0000. That splits what two elements cause together equally between them, and would add up to the first part if second order were exact.", "Orbital moments are means over a site's atoms, projected on orthogonalised (Löwdin) atomic orbitals, in second variation, and positive where parallel to the atom's spin.", "The anisotropy field 2|K|/M would be 3.85 T, but no field, magnetic hardness or energy product is given as a value where μ₀M is under 0.2 T.", "The dipolar part is summed over the spin density of the run without spin–orbit coupling. It leaves out each atom's field on itself, taking an atom to be all the points that lie nearest to it.", "In its projected form, r²SCAN sees the spin density only along the direction that is being tested, so a tilt of the spins away from that direction has no exchange field.", "The finest k-mesh has 4,096 points. The directions' energies are summed on it by tetrahedra, which have no smearing but converge more slowly with the k-mesh. The density, the spin and orbital moments and the elements' shares have a Gaussian smearing of 0.1 eV. The PAW data and the cutoff, of 561 eV, are the defaults of the DFT code.", "The remaining notes are on the crystal's structure and ground state.", "DFT often gives a metal weak moments that the real one lacks, so this one's may not be real."]}, "run_times": {"this_property": ["r²SCAN single point (6 atoms, 512 k-points, spin-polarised): 15 s on 4 vCPUs (Intel Xeon).", "NumPy and SciPy, dipolar sum over the spin density: 3 s on 4 vCPUs (Intel Xeon).", "r²SCAN single point with force-theorem magnetic anisotropy, continued from the converged state (6 atoms, 512 k-points, 4,096-point k-mesh for the non-self-consistent bands, spin-polarised): 1.7 min on 4 vCPUs (Intel Xeon).", "Together these used 8.1 vCPU-minutes."]}}